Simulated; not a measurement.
{"formula": "Li2ZnBr4", "space_group": "Pnma", "property": "relaxed structure and formation energy", "method": {"name": "r²SCAN", "program": "dft", "known_error": "On oxides and halides in our tests, it missed measured formation enthalpies by 0.07 eV per atom and volumes by 1% on average. Its competing phases and elements may have used any of our builds. Put on one zero, their energies agreed within 0.13 meV per atom in nine of ten, but about one magnetic run in fifty ended in another state."}, "notes": ["A learned potential took the relaxation's first steps, and DFT finished it. No distortion of lower symmetry was looked for, except any that an order of spins or orbitals brings, so the crystal may be unstable against one.", "The hull is built from a list of measured and predicted phases of these elements, in the same method. Most of those were relaxed by a learned potential and then loosely by DFT, which in a few left the potential's cell as it was.", "A label such as Li1 counts that element's sites, in the structure's order.", "The formation energy is relative to bcc Li, hcp Zn and solid Br₂.", "The gap of a halide in r²SCAN is typically 25 to 35% too narrow, by our tests."], "structure": {"cell": {"a": 13.609, "b": 7.878, "c": 6.465}, "sites": [["Li", "4a", 0, 0, 0], ["Li", "4c", 0.2335, 0.25, 0.5017], ["Zn", "4c", 0.4127, 0.25, 0.0909], ["Br", "4c", 0.0749, 0.25, 0.2505], ["Br", "4c", 0.4109, 0.25, 0.7228], ["Br", "8d", 0.1662, 0.5076, 0.7515]], "relaxed_in": "r²SCAN", "before_relaxation": {"source": "a measured one from the Crystallography Open Database", "space_group": "Pnma", "cell": {"a": 13.604, "b": 7.885, "c": 6.471}, "sites": [["Li", "4a", 0, 0, 0], ["Li", "4c", 0.2347, 0.25, 0.494], ["Zn", "4c", 0.4125, 0.25, 0.0905], ["Br", "4c", 0.0738, 0.25, 0.252], ["Br", "4c", 0.4101, 0.25, 0.7228], ["Br", "8d", 0.1669, 0.5079, 0.7484]]}}, "values": {"formation_energy_eV_per_atom": -1.44, "energy_above_hull_meV_per_atom": 3, "cohesive_energy_eV_per_atom": 2.86, "band_gap_eV": 4.52, "gap_is_direct": true, "least_direct_gap_eV": 4.52, "density_g_per_cm3": 3.82, "volume_Å3_per_atom": 24.75, "magnetic_order": "none", "dimensions_of_bonding": 3, "is_polar": false, "nearest_neighbours_Å": {"Zn–Br": 2.38, "Li–Br": 2.7}, "neighbours": {"Li1": "6 Br (2 at 2.72, 2 at 2.75 and 2 at 2.77 Å) [LiBr₆ octahedron, angles 86 to 94°]", "Li2": "6 Br at 2.70 to 2.85 Å [LiBr₆ octahedron, angles 83 to 95°]", "Zn": "4 Br (1 at 2.38, 2 at 2.42 and 1 at 2.43 Å) [ZnBr₄ tetrahedron, angles 103 to 116°]", "Br1": "1 Zn at 2.43 Å and 3 Li (1 at 2.70 and 2 at 2.75 Å)", "Br2": "1 Zn at 2.38 Å and 3 Li (2 at 2.72 and 1 at 2.81 Å)", "Br3": "1 Zn at 2.42 Å and 3 Li (1 at 2.75, 1 at 2.77 and 1 at 2.85 Å)"}, "shortest_distances_of_other_pairs_Å": {"Li–Zn": 3.5, "Li–Li": 3.94}, "lowest_mixture_of_other_formulas": [{"formula": "LiBr", "space_group": "P6_3mc", "share_of_atoms": 0.571, "formation_energy_eV_per_atom": -1.743, "structure_is_from": "the Materials Project"}, {"formula": "ZnBr2", "space_group": "I4_1/acd", "share_of_atoms": 0.429, "formation_energy_eV_per_atom": -1.044, "structure_is_from": "the Materials Project"}], "energy_above_that_mixture_meV_per_atom": 3}, "measured": ["Measured at an unlisted temperature: a = 13.604 Å, b = 7.885 Å and c = 6.471 Å (Pfitzner et al., Zeitschrift für anorganische und allgemeine Chemie 619, 993, 1993; COD 1517836). The relaxed volume is 0.1% smaller. In the measured cell, the relaxed fractional coordinates put every atom within 0.06 Å of its measured place.", "Measured: volume 24.79 Å³/atom (diffraction)."], "notes_on_the_results": {"notes": ["Through its 6 Br, Li1 shares edges with 4 Li and 2 Zn, and corners with 4 Li (Li–Br–Li 127 to 131°) and 2 Zn. Through its 6 Br, Li2 shares edges with 2 Li and 1 Zn, and corners with 8 Li (Li–Br–Li 127 to 132°) and 4 Zn. Through its 4 Br, Zn shares edges with 3 Li, and corners with 6 Li.", "The LiBr in the mixture lies 7 meV per atom below its usual form, which is in space group Fm-3m (COD 9008664).", "Another structure of this formula, one from Alexandria in space group I-42m, is level with the crystal, and its volume is about 12% larger.", "The relaxed crystal is itself among the listed phases, one from the Materials Project, and the Materials Project or the COD lists a sample in its space group.", "No moments survive from a start with parallel spins.", "The band gap is direct, at Γ."]}, "run_times": {"relaxation_and_ground_state": ["r²SCAN single point (28 atoms, 18 k-points, spin-polarised): 28 s on 4 vCPUs (AMD EPYC).", "r²SCAN single point (28 atoms, 60 k-points): 11 s on 16 vCPUs (AMD EPYC).", "r²SCAN relaxation (28 atoms, 18 k-points, 4 steps): 11 s on 16 vCPUs (AMD EPYC).", "r²SCAN single point with band energies (28 atoms, 18 k-points, bands at 36 k-points): 15 s on 16 vCPUs (AMD EPYC).", "r²SCAN single point with band energies (28 atoms, 18 k-points, bands at 4 k-points): 18 s on 4 vCPUs (AMD EPYC).", "Together these used 13 vCPU-minutes."]}}